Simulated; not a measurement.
{"material": "amorphous Co₆₅Nb₂₀Si₁₅", "nominal_atomic_percent": {"Co": 65.0, "Nb": 20.0, "Si": 15.0}, "how_its_cells_were_made": "The learned potential PET-OMat-S 1.0 cooled 4 melts of about 100 atoms (starting temperature 2000 to 2200 K) at 22 to 69 K/ps, with its pressure corrected to DFT's, to 45% of their starting temperature, and then to 300 K in a few ps. VASP, in r²SCAN at one k-point, with collinear spin from a ferromagnetic start, then relaxed each glass's atoms and volume at 0 K. So fast a quench leaves more disorder than a real glass has, and the composition may really crystallise or unmix.", "cell": "Number 3 of 4. One cell's values scatter about the glass's.", "atoms_in_the_cell": {"Co": 64, "Nb": 20, "Si": 15}, "structure": {"method": "A learned potential's quench, relaxed in r²SCAN by VASP.", "cubic_cell_side_angstrom": 10.67, "positions_angstrom": {"Co": [[0.91, 1.97, 8.08], [2.83, 9.95, 2.25], [10.28, 6.36, 8.99], [0.73, 6.96, 4.15], [8.25, 3.09, 5.75], [8.81, 4.6, 2.1], [3.83, 8.73, 6.35], [3.55, 7.2, 8.26], [10.08, 10.55, 8.95], [9.96, 3.21, 3.75], [2.75, 8.62, 10.35], [4.24, 5.19, 6.87], [6.52, 0.74, 0.45], [6.21, 6.93, 1.09], [1.54, 8.95, 5.54], [9.62, 10.13, 2.75], [5.45, 10.05, 2.46], [1.82, 0.11, 9.23], [4.3, 3.5, 2.66], [5.94, 9.34, 5.57], [9.06, 0.15, 0.46], [0.03, 5.78, 0.57], [6.76, 3.15, 1.07], [7.68, 7.49, 5.68], [7.7, 7.45, 9.57], [1.28, 0.45, 4.21], [3.84, 2.0, 4.94], [3.99, 6.58, 0.05], [9.87, 8.33, 10.44], [0.8, 4.75, 5.26], [7.94, 7.03, 3.1], [9.99, 7.69, 2.15], [7.74, 9.92, 9.41], [10.55, 6.8, 6.45], [1.72, 5.64, 7.66], [3.84, 9.74, 8.49], [10.57, 10.53, 6.58], [8.19, 1.67, 9.59], [4.37, 2.51, 0.41], [5.56, 8.97, 10.38], [0.31, 2.26, 5.7], [7.52, 9.39, 3.92], [2.11, 1.63, 1.52], [3.77, 1.75, 8.54], [3.13, 8.06, 3.76], [10.67, 1.77, 10.36], [7.88, 3.52, 7.99], [7.17, 1.21, 7.39], [8.72, 2.15, 1.57], [4.27, 6.12, 2.45], [6.5, 5.06, 5.5], [8.22, 5.94, 7.47], [8.0, 10.06, 6.37], [4.88, 0.36, 6.69], [6.81, 5.13, 10.05], [0.21, 3.41, 1.31], [2.53, 5.34, 3.54], [6.13, 9.03, 7.91], [6.33, 0.88, 4.75], [3.91, 10.24, 4.5], [0.92, 4.15, 9.52], [7.48, 2.86, 3.61], [5.58, 7.08, 6.73], [6.05, 2.81, 9.38]], "Nb": [[9.73, 8.68, 4.87], [6.46, 5.02, 3.01], [9.09, 0.92, 4.67], [3.86, 0.16, 0.21], [2.66, 6.59, 5.69], [2.48, 3.4, 6.7], [8.99, 5.43, 4.79], [3.84, 4.4, 9.12], [1.85, 7.23, 1.65], [0.81, 10.07, 0.74], [9.1, 8.39, 7.81], [10.24, 4.27, 7.34], [9.08, 4.02, 10.15], [2.41, 0.43, 6.58], [7.66, 8.97, 1.32], [2.43, 4.44, 1.06], [1.4, 8.5, 8.08], [5.58, 7.57, 4.0], [5.51, 2.82, 6.55], [1.9, 2.98, 3.73]], "Si": [[4.3, 4.43, 4.72], [5.58, 6.97, 9.19], [8.47, 6.42, 0.78], [7.34, 0.65, 2.62], [0.33, 5.18, 2.83], [5.07, 4.7, 0.79], [6.21, 4.97, 7.88], [0.05, 1.39, 2.4], [5.69, 0.5, 8.96], [1.88, 6.33, 9.81], [9.4, 1.67, 7.46], [0.97, 9.06, 3.2], [2.23, 2.36, 10.03], [4.3, 8.29, 1.6], [4.07, 1.23, 2.72]]}}, "density": {"method": "The volume that VASP's r²SCAN gave after the learned potential's quench.", "known_error": "Against 31 measured amorphous metals it was 3% high on average, and its root-mean-square error in a change was 9%.", "g_per_cm3": 8.27}}